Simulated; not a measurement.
{"formula": "Ba3Zr2S7", "space_group": "P4_2/mnm", "property": "relaxed structure and ground state", "method": {"name": "r²SCANh", "program": "dft", "in_general": "The crystal is relaxed with density functional theory in a plane-wave PAW code, using r²SCANh, a hybrid of r²SCAN with a tenth of exact exchange, with spin. DFT starts from a learned potential's guess (PET-MAD or PET-OMat) where that lies near the starting structure, and from the starting structure too where the guess goes far. A few collinear magnetic orders are tried wherever a moment survives, and the relaxation keeps the starting symmetry unless such an order lowers it. All this is at 0 K, for perfectly ordered crystals, without zero-point energy, spin–orbit coupling, a Hubbard U or long-range dispersion forces. Here r²SCAN relaxes each crystal first and searches its magnetic orders. r²SCANh then relaxes it again on a coarser k-mesh, and its energy is corrected to the usual mesh by the change that r²SCAN shows between the two. That leaves an error of about 2 meV per atom in an insulator, and up to 20 in a metal. Where both functionals give a crystal no moments and a gap of over 0.15 eV, and r²SCAN shows that the coarser mesh displaces its structure, that is corrected in the same way."}, "structure": {"cell": {"a": 7.118, "c": 25.43}, "sites": [["Ba", "4f", 0.2455, 0.2455, 0], ["Ba", "8j", 0.2634, 0.2634, 0.1813], ["Zr", "8j", 0.2507, 0.2507, 0.4002], ["S", "4e", 0, 0, 0.1115], ["S", "4e", 0, 0, 0.4175], ["S", "4g", 0.2086, 0.7914, 0], ["S", "8h", 0, 0.5, 0.0958], ["S", "8j", 0.2165, 0.2165, 0.3023]], "relaxed_in": "r²SCANh", "starting_structure": "a measured one from the Crystallography Open Database", "before_relaxation": {"space_group": "P4_2/mnm", "cell": {"a": 7.057, "c": 25.371}, "sites": [["Ba", "4f", 0.2462, 0.2462, 0], ["Ba", "8j", 0.2605, 0.2605, 0.1815], ["Zr", "8j", 0.2503, 0.2503, 0.4002], ["S", "4e", 0, 0, 0.1089], ["S", "4e", 0, 0, 0.4159], ["S", "4g", 0.2141, 0.7859, 0], ["S", "8h", 0, 0.5, 0.0955], ["S", "8j", 0.2218, 0.2218, 0.302]]}}, "values": {"volume_Å3_per_atom": 26.84, "density_g_per_cm3": 4.22, "formation_energy_eV_per_atom": -2.236, "band_gap_eV": 1.65, "least_direct_gap_eV": 1.73, "magnetic_order": "none"}, "measured": ["Measured at 153 K: a = 7.057 Å and c = 25.371 Å (Hung et al., Acta Crystallographica C, 1997; COD 2006288). The relaxed volume is 2.0% larger. In the measured cell, the relaxed fractional coordinates put every atom within 0.07 Å of its measured place."], "notes_on_the_results": {"notes": ["Relaxed Ba₃Zr₂S₇: space group P4_2/mnm, 48 atoms in the primitive cell, 26.84 Å³ per atom, 4.22 g/cm³", "Neighbours: Ba1 has 12 S at 3.24 to 3.89 Å [BaS₁₂ cuboctahedron]. Ba2 has 9 S (7 at 3.11 to 3.46 and 2 at 3.92 Å). Zr has 6 S at 2.51 to 2.57 Å [ZrS₆ octahedron]. S1 and S3 have 2 Zr at 2.53 to 2.57 Å (162 to 166° apart) and 4 Ba (2 at 3.19 to 3.24 and 2 at 3.76 to 3.89 Å). S2 and S4 have 2 Zr at 2.52 to 2.56 Å (160 to 175° apart) and 4 Ba at 3.31 to 3.50 Å. S5 has 1 Zr at 2.51 Å and 5 Ba (1 at 3.11, 2 at 3.26 and 2 at 3.92 Å).", "Formation energy: −2.236 eV per atom, from bcc Ba (space group Im-3m), ω-Zr (space group P6/mmm; r²SCANh puts this form 13 meV per atom lower than hcp Zr) and orthorhombic S₈ (space group Fddd).", "Magnetism: no moments.", "r²SCAN had relaxed the crystal to 26.95 Å³ per atom.", "Band gap (r²SCANh): 1.65 eV, indirect, from M to Γ. The least direct gap is 1.73 eV, at Γ. On this structure r²SCAN's gap is 1.11 eV, and its least direct gap is 1.20 eV."]}, "run_times": {"this_calculation": ["The learned potential PET-MAD, first guess at the structure, which DFT may not use (48 atoms): 22 s on 4 vCPUs (AMD EPYC).", "r²SCAN single point, 3 runs (48 atoms): from 13 s (32 k-points) to 28 s (16 k-points, spin-polarised) on 16 vCPUs, summing to 63 s.", "r²SCAN single point (48 atoms, 9 k-points): 16 s on 4 vCPUs (AMD EPYC).", "r²SCAN relaxation (48 atoms, 16 k-points, 5 steps): 18 s on 16 vCPUs (AMD EPYC).", "r²SCANh relaxation (48 atoms, 9 k-points, 5 steps): 1.9 min on 32 vCPUs (Intel Xeon).", "r²SCAN single point with band energies, 2 runs (48 atoms, 16 k-points): 17 s (bands at 12 k-points) and 25 s (bands at 26 k-points) on 16 vCPUs (AMD EPYC).", "r²SCANh single point with band energies (48 atoms, 9 k-points, bands at 2 k-points): 43 s on 32 vCPUs (AMD EPYC).", "Together these used 2.0 vCPU-hours."]}}